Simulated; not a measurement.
{"material": "amorphous Sb₂₅Te₇₅", "family": "chalcogenide glasses", "design": {"Ge": 0, "As": 0, "Sb": 25, "Si": 0, "Ga": 0, "chalcogens": {"Te": 100}}, "nominal_atomic_percent": {"Sb": 25, "Te": 75.0}, "method": "One small cell of this glass, which a learned potential quenched from the melt. r²SCAN-D3 in the DFT code relaxed the atoms without spin, in a cell whose volume the potential had set, and HSE06 was run on the result. A gap lies between a cell's highest filled and lowest empty levels at Γ. The gap without tail states leaves about four orbitals per hundred atoms out of each band. The formation energy is from the elements' crystals, with no correction. The quench is many orders of magnitude faster than any real melt's, and the glass has no hydrogen or pores, so a deposited film may be denser or lighter. This composition may crystallise or unmix when it is really melted. In tests r²SCAN-D3 lowered the potential's resting cells by 20 to 75 meV/atom, so the potential's structures are approximate. No glass with Sb and without Ge was compared with measurements. In such selenides this potential has given Sb four Se at 2.72 Å, where measured Ge–Ga–Sb–Se glasses have three at 2.58 Å, so this network may be its artefact.", "check_against_measurements": "None of these values has been checked against measurements.", "atoms_in_the_cell": {"Sb": 20, "Te": 60}, "shows_crystalline_order": false, "formation_energy_ev_per_atom": 0.034, "r2scan_gap_ev": 0.221, "r2scan_gap_without_tail_states_ev": 0.757, "hse06_gap_ev": 0.364, "hse06_gap_without_tail_states_ev": 1.008, "relaxation": {"converged": true, "steps": 12, "energy_change_ev": -2.683, "largest_force_left_ev_per_angstrom": 0.043}, "structure_from_the_learned_potential": {"cubic_cell_side_angstrom": 14.024, "positions_angstrom": {"Sb": [[8.079, 2.518, 4.335], [2.126, 0.726, 4.977], [6.397, 5.365, 13.069], [0.65, 4.296, 6.516], [9.122, 12.71, 12.819], [0.379, 3.089, 10.704], [12.983, 12.711, 0.844], [9.728, 2.817, 13.947], [12.333, 1.047, 7.72], [4.705, 6.197, 4.739], [4.048, 9.028, 12.743], [10.186, 10.088, 11.951], [6.37, 1.143, 11.269], [9.908, 10.426, 3.231], [2.508, 9.753, 5.153], [11.004, 4.974, 8.698], [10.402, 10.688, 7.446], [10.005, 6.894, 1.4], [2.244, 5.502, 0.583], [3.317, 7.503, 8.524]], "Te": [[11.579, 0.198, 12.817], [0.939, 3.128, 3.86], [11.702, 5.462, 3.347], [0.943, 11.947, 12.66], [1.087, 1.849, 8.019], [12.609, 7.647, 5.062], [13.797, 3.604, 13.866], [1.334, 1.366, 0.975], [2.784, 10.721, 0.683], [7.807, 10.823, 1.302], [4.625, 9.77, 2.882], [1.871, 6.975, 4.352], [3.795, 4.915, 7.119], [11.502, 5.403, 12.881], [11.052, 2.43, 2.597], [8.038, 3.44, 11.268], [9.711, 6.622, 11.007], [2.014, 6.547, 11.955], [4.991, 1.786, 8.853], [8.591, 13.666, 10.194], [0.206, 11.072, 3.374], [6.443, 13.934, 7.202], [4.564, 3.884, 2.959], [10.415, 7.862, 6.851], [10.742, 13.549, 2.83], [11.45, 2.447, 10.112], [11.784, 3.39, 6.195], [2.256, 0.393, 12.51], [7.743, 7.56, 8.615], [8.054, 4.735, 1.389], [3.268, 12.467, 6.848], [4.783, 11.906, 10.024], [5.927, 11.324, 12.492], [5.493, 7.244, 10.378], [0.618, 7.616, 1.658], [7.429, 1.01, 0.415], [8.054, 8.559, 13.532], [12.294, 11.484, 10.327], [0.113, 9.684, 7.062], [3.319, 13.684, 2.596], [4.925, 8.861, 6.667], [2.656, 10.149, 10.275], [5.267, 2.179, 5.033], [8.316, 10.368, 9.355], [7.762, 4.512, 8.038], [13.598, 13.371, 4.754], [8.434, 11.39, 5.524], [13.22, 8.864, 9.963], [11.778, 10.068, 0.478], [3.444, 3.935, 10.586], [8.842, 1.336, 6.823], [4.352, 3.282, 13.169], [7.772, 13.735, 2.924], [0.828, 12.199, 8.241], [4.797, 7.058, 0.991], [13.887, 8.336, 12.857], [5.222, 12.214, 4.232], [13.81, 5.597, 9.36], [7.923, 5.325, 5.364], [8.366, 7.985, 3.495]]}}, "structure_relaxed_by_dft": {"cubic_cell_side_angstrom": 14.024, "positions_angstrom": {"Sb": [[8.216, 2.514, 4.498], [2.176, 1.175, 4.321], [6.459, 5.445, 13.27], [0.809, 4.375, 6.441], [9.113, 12.581, 12.786], [0.593, 3.121, 10.677], [13.012, 12.609, 0.803], [10.029, 2.73, 14.015], [12.461, 1.117, 7.776], [4.753, 6.149, 4.655], [4.116, 9.103, 12.799], [10.085, 9.99, 11.729], [6.351, 0.944, 11.391], [9.21, 10.236, 3.223], [2.711, 9.869, 5.306], [11.071, 4.9, 8.647], [10.108, 10.7, 7.262], [9.913, 6.916, 1.614], [2.412, 5.847, 0.856], [3.279, 7.299, 8.526]], "Te": [[11.594, 0.033, 12.788], [0.708, 3.426, 3.593], [11.606, 5.568, 3.511], [0.838, 11.542, 12.711], [1.219, 1.842, 7.77], [12.136, 8.198, 4.394], [13.952, 3.732, 13.51], [1.153, 1.239, 0.226], [2.792, 10.812, 0.636], [7.29, 10.802, 1.067], [4.681, 10.03, 3.143], [1.88, 7.036, 4.598], [3.803, 4.715, 7.072], [11.613, 5.642, 13.258], [11.422, 2.301, 2.487], [8.028, 3.635, 11.468], [9.697, 6.158, 11.335], [2.045, 7.046, 12.336], [5.092, 1.433, 8.949], [8.699, 13.883, 10.308], [0.342, 11.129, 3.509], [6.601, 13.73, 7.278], [4.678, 3.745, 3.064], [10.556, 7.956, 6.722], [10.828, 13.578, 2.991], [11.514, 2.498, 10.128], [11.712, 3.361, 6.204], [1.814, 0.17, 11.776], [7.724, 7.07, 8.785], [8.223, 4.601, 1.453], [3.307, 12.423, 6.874], [4.983, 11.462, 9.587], [5.666, 12.125, 12.211], [5.489, 6.886, 10.351], [0.656, 7.938, 2.036], [7.597, 1.121, 0.528], [7.867, 8.648, 13.423], [12.297, 11.425, 10.272], [0.153, 9.647, 7.27], [3.31, 0.085, 1.942], [4.954, 8.754, 6.863], [2.756, 9.991, 10.34], [5.478, 1.933, 5.031], [8.311, 10.136, 9.342], [7.876, 4.161, 8.256], [13.837, 13.588, 4.627], [7.807, 11.13, 5.509], [13.335, 8.879, 9.911], [11.494, 10.178, 0.583], [3.543, 3.765, 10.775], [8.993, 1.098, 6.866], [4.288, 3.517, 13.457], [7.998, 13.626, 2.866], [0.846, 12.209, 8.229], [4.885, 7.174, 1.296], [13.663, 8.681, 13.33], [4.936, 12.698, 3.947], [13.968, 5.597, 9.307], [8.028, 5.133, 5.635], [7.985, 7.777, 3.538]]}}, "run_times": ["a learned potential's quench at 0.5 K/ps in LAMMPS, 4 melts to a run, 4 runs (400 atoms): 4,208 to 5,736 s each on 4 vCPUs (AMD EPYC, Intel Xeon).", "a learned potential's quench of 6 small cells in LAMMPS (80 atoms): 251 s on 4 vCPUs (AMD EPYC).", "r²SCAN-D3 relaxation, 6 runs (80 atoms): 159 to 690 s each on 16 vCPUs (AMD EPYC, Intel Xeon).", "r²SCAN-D3 single point, 6 runs (80 atoms): 11 to 33 s each on 16 vCPUs (AMD EPYC, Intel Xeon).", "HSE06 single point, 6 runs (80 atoms): 32 to 87 s each on 16 vCPUs (AMD EPYC, Intel Xeon)."]}